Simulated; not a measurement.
{"formula": "InF3", "space_group": "R-3c", "property": "surface energy and band edges", "of": {"face": "(0 0 0 1)", "termination": "half a plane of In, with 3 F at 1.22 Å beneath it as cut"}, "method": {"name": "r²SCAN on a slab", "program": "dft"}, "notes": ["The cut leaves half of one plane on each side, and a face that ends in a whole plane can have very different values.", "The cut breaks 12.4 In–F (2.08 Å) bonds per nm², for the two new faces together.", "The slab is bare and stoichiometric. A learned potential (PET-OMat) chose its cut and starting positions, from which r²SCAN relaxed it, with its middle held.", "The remaining notes are on the crystal's structure and ground state.", "The gap of a halide in r²SCAN is typically 25 to 35% too narrow, by our tests."], "caution": "Some of these results are doubtful; see the notes after them.", "structure": {"cell": {"a": 5.294, "c": 14.604}, "sites": [["In", "6b", 0, 0, 0], ["F", "18e", 0.3667, 0, 0.25]], "relaxed_in": "r²SCAN", "starting_structure": "a measured one from the Crystallography Open Database", "slab": {"atoms": 48, "thickness_A": 14.6, "surface_cell": {"a": 5.29, "b": 9.17, "gamma": 90.0}}}, "values": {"surface_energy_J_per_m2": null, "ionisation_energy_eV": null, "electron_affinity_eV": null}, "ground_state": {"method": "r²SCAN", "program": "dft", "energy_above_hull_meV_per_atom": 0, "magnetic_order": "none"}, "notes_on_the_results": {"notes": ["More than 3.5 Å below the face, neighbouring atoms move 0.6 Å against each other as the slab relaxes, so it may no longer be a piece of this crystal. So its figures are unreliable, and none is given as a value."], "on_the_method": {"known_error": "None applies, since it gives no value."}}, "run_times": {"this_property": ["The learned potential PET-OMat, first guess at the structure, which DFT may not use (8 atoms): 10 s on 4 vCPUs (AMD EPYC).", "The learned potential PET-OMat, screening and relaxations of candidate slabs, 3 runs (at most 128 atoms): from 68 s (1 face) to 8.2 min (13 faces) on 16 vCPUs (Intel Xeon), summing to 11 min.", "r²SCAN relaxation in a fixed cell, 7 runs (cell with vacuum): from 13 s (24 atoms, 12 k-points, 7 steps) to 2.3 min (128 atoms, 4 k-points, 7 steps) on 16 vCPUs (AMD EPYC), summing to 6.3 min.", "r²SCAN single point, 8 runs (cell with vacuum): from 9 s (24 atoms, 16 k-points) to 65 s (128 atoms, 6 k-points) on 16 vCPUs (AMD EPYC), summing to 3.8 min.", "r²SCAN single point, 5 runs: from 8 s (8 atoms, 112 k-points) to 43 s (48 atoms, 6 k-points, cell with vacuum) on 4 vCPUs (AMD EPYC), summing to 1.8 min.", "r²SCAN single point with band energies, 3 runs (cell with vacuum): from 39 s (40 atoms, 16 k-points, bands at 38 k-points) to 1.8 min (128 atoms, 6 k-points, bands at 14 k-points) on 16 vCPUs (AMD EPYC), summing to 4.3 min.", "r²SCAN single point with band energies, 2 runs (8 atoms, bands at 1 k-point): 5 s (50 k-points) and 5 s (4×4×4 k-mesh) on 4 vCPUs (AMD EPYC).", "HSE06 single point with band energies (8 atoms, 50 k-points, bands at 2 k-points): 10 s on 16 vCPUs (AMD EPYC).", "HSE06 single point (80 atoms, 4 k-points, cell with vacuum): 1.9 h on 32 vCPUs (AMD EPYC).", "HSE06 single point, 2 runs (cell with vacuum): 4.1 min (24 atoms, 9 k-points) and 8.4 min (48 atoms, 6 k-points) on 16 vCPUs (AMD EPYC).", "Together these used 73 vCPU-hours.", "These runs were for 4 cuts of its faces together."]}}